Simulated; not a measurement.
{"formula": "MgMo2Si2", "space_group": "P4/mbm", "property": "surface energy and work function", "of": {"face": "(0 0 1)", "terminations": ["MgSi2, with 2 Mo at 1.66 Å beneath it as cut", "2 Mo, with MgSi2 at 1.66 Å beneath it as cut"]}, "method": {"name": "r²SCAN on a slab", "program": "dft", "known_error": "In our r²SCAN tests, work functions were 0.2 eV too low on average and up to 0.7 (37 faces of 16 crystals), and five elements' mean surface energies within 21% of measurement; compounds' are untested."}, "notes": ["The surface stress is rough: in our test on one face of a metal, it went from 0.8 to 1.9 N/m with the mesh and the thickness.", "The cut breaks 27.5 Mo–Si (2.53 to 2.57 Å), 18.3 Mg–Mo (2.97 Å), 4.6 Mg–Mg (3.32 Å) and 4.6 Mo–Mo (3.32 Å) bonds per nm², for the two new faces together.", "The slab's two sides differ, so its energy and stress are their means, and any pair of numbers is in the order of the terminations.", "The slab is bare and stoichiometric. A learned potential (PET-OMat) chose its cut and starting positions, from which r²SCAN relaxed it, with its middle held. A reconstruction may have been missed, and no other thickness was tried."], "caution": "The crystal's structure or ground state is in some doubt; see the notes after the results.", "structure": {"cell": {"a": 6.605, "c": 3.324}, "sites": [["Mg", "2a", 0, 0, 0], ["Mo", "4h", 0.1668, 0.6668, 0.5], ["Si", "4g", 0.3716, 0.8716, 0]], "relaxed_in": "r²SCAN", "starting_structure": "a calculated one from the Alexandria database", "slab": {"atoms": 40, "thickness_A": 13.3, "surface_cell": {"a": 6.61, "b": 6.61, "gamma": 90.0}}}, "values": {"mean_surface_energy_J_per_m2": 3.05, "work_function_eV": [4.52, 3.78], "mean_tensile_surface_stress_averaged_over_directions_N_per_m": 1.2, "outer_atoms_move_out_from_slab_middle_A": [{"Mg": -0.01, "Si": 0.07}, {"Mo": -0.14}]}, "ground_state": {"method": "r²SCAN", "program": "dft", "energy_above_hull_meV_per_atom": 3, "magnetic_order": "none"}, "notes_on_the_results": {"notes": ["Another cut of this face gives 2.67 J/m².", "The remaining notes are on the crystal's structure and ground state.", "The ground state's bands, in r²SCAN, touch or overlap only slightly, and that functional can close a real gap."]}, "run_times": {"this_property": ["The learned potential PET-OMat, first guess at the structure, which DFT may not use (10 atoms): 12 s on 4 vCPUs (AMD EPYC).", "The learned potential PET-OMat, screening and relaxations of candidate slabs, 4 runs (at most 112 atoms): from 29 s (1 face) to 3.1 min (11 faces) on 16 vCPUs, summing to 5.1 min.", "r²SCAN relaxation in a fixed cell, 7 runs (cell with vacuum): from 24 s (40 atoms, 33 k-points, 6 steps) to 2.4 min (60 atoms, 22 k-points, 6 steps) on 16 vCPUs, summing to 6.4 min.", "r²SCAN single point, 12 runs: from 8 s (10 atoms, 1,530 k-points) to 96 s (40 atoms, 81 k-points, cell with vacuum) on 16 vCPUs, summing to 7.7 min.", "Together these used 5.1 vCPU-hours.", "These runs were for 7 cuts of its faces together."]}}